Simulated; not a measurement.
{"formula": "Bi2O2(SO4)", "space_group": "C2/c", "property": "point defect", "of": {"defect": "interstitial H"}, "method": {"name": "r²SCAN supercell at one k-point, searched from several starting structures in PBEsol, corrected for its size, and set against HSE06's band edges", "program": "VASP 6.6.1, with our DFT code for the band edges and the permittivity, and pydefect 0.10.1 for the correction", "known_error": "Hydrogen's levels were 0.07 eV from measured ones on average in eight semiconductors, though in wide gaps it came out deep where a shallow state is also seen; formation energies were 0.5 eV off for Schottky and Frenkel pairs, nearly all in halides, and a like calculation of neutral oxygen vacancies was 0.8 eV off."}, "notes": ["Charges from +1 to −1 were calculated, in a supercell of 90 atoms whose images lie 9.5 Å apart. There, at one mean-value k-point, away from Γ, VASP relaxed eleven defect structures with PBEsol, and then, with r²SCAN, the best at each charge that the defect held. A relaxation stops, often at its first step in the second functional, once it is predicted to gain under 4 meV more in the first or 8 meV in the second, and that gain is counted. One that runs out of steps may have up to 50 meV left. The size correction (after Kumagai and Oba) uses a static permittivity of 23 to 59 by axis.", "Only its likeliest places were calculated, so a lower one may have been missed. Only the nearest neighbours are listed, so longer bonds may be left out. In such a compound of Bi, HSE06's gap may be too wide as well as too narrow, and the levels' depths err with it. The edges' error also passes into the formation energies of charged states, and of those with a shallow or localised carrier.", "The remaining notes are on the crystal's structure and ground state.", "With spin–orbit coupling a gap in r²SCAN is usually too narrow, so it needn't be nearer the real one than the gap without."], "structure": {"cell": {"a": 14.227, "b": 4.229, "c": 8.191, "beta": 106.66}, "sites": [["Bi", "8f", 0.1678, -0.0115, 0.0833], ["S", "4e", 0, 0.4499, 0.25], ["O", "8f", 0.0084, 0.246, 0.4006], ["O", "8f", 0.09, 0.3561, 0.7826], ["O", "8f", 0.248, 0.4735, 0.622]], "relaxed_in": "r²SCAN", "starting_structure": "a calculated one from the Open Quantum Materials Database"}, "values": {"host_band_gap_eV": 4.04, "stable_charges": [1, -1], "transition_levels": [{"charges": "+1/-1", "above_valence_band_eV": 3.2, "below_conduction_band_eV": 0.84}], "formation_energy_with_fermi_level_at_valence_band_top_eV": {"+1": -1.13, "-1": 5.27}, "formation_energy_with_fermi_level_in_mid_gap_eV": 0.89, "growth_for_these_energies": {"favours_the_defect": "most", "chemical_potentials_from_elements_at_0_K_eV": {"H": -0.71}, "in_equilibrium_with": ["H₂ gas at 1000 K and 1 bar"]}}, "ground_state": {"method": "r²SCAN", "program": "our DFT code", "energy_above_hull_meV_per_atom": 0, "magnetic_order": "none"}, "notes_on_the_results": {"notes": ["Aligned by the mean electrostatic potential, HSE06's valence-band top lies 0.52 eV below r²SCAN's, and its conduction-band bottom 0.19 eV above r²SCAN's, whose gap is 3.32 eV with the supercell's settings. These values leave out spin–orbit coupling, which narrows the ground state's gap by 0.65 eV. Unless it is said below, a deep level stays put while those edges move, so its depth changes by that edge's shift.", "The level (+1/−1) takes more than one electron at once (negative U), and there the charge 0 lies 0.40 eV higher with its electron self-trapped (and its self-interaction taken out).", "At a charge of +1, it has 2 O at 1.17 to 1.23 Å. At a charge of −1, it has 2 Bi at 1.85 to 2.18 Å and 2 O at 2.22 to 2.25 Å.", "The following capture's numbers are only for information, and aren't settled, since one of its two states is never stable. At a charge of 0 the defect can capture a hole from the valence-band top, which frees 3.59 eV. The atoms then move, by 6.1 amu^½ Å in mass-weighted distance, and give 1.38 eV to phonons, so the emission peaks at 2.21 eV. Of that relaxation, 0.30 eV is the correction for the cell's size, mostly for the ions' polarisation beyond it. The motion and its forces are only those within the cell. By the forces that set off that motion, the phonons' mean energy is 41 meV, and so the Huang–Rhys factor is 34. That makes the band 0.56 eV wide at half its height in the cold, and 0.69 eV at 300 K. The two states' parabolas cross 0.88 eV up, which is the classical barrier to capture without light. Any error in HSE06's gap passes into these energies. This capture is at the level (+1/0), 3.59 eV above the valence-band top and 0.44 eV below the conduction-band bottom. That isn't among the levels above, since the state at a charge of 0 misses being stable by 0.40 eV where it comes nearest. In that state the electron traps itself. 67% of its orbital is on one Bi. The Bi's 6 bonds to O, of 2.21 to 2.65 Å, change by between −0.02 and +0.50 Å. The Bi moves 0.30 Å relative to those neighbours.", "With the Fermi level at the valence-band top, the formation energy is 2.46 eV at a charge of 0. By these runs that charge is never stable.", "H₂ is taken as no richer than at 1000 K and 1 bar, and all else is at 0 K. Steam and hydrogen's other gaseous compounds are counted only as solids at 0 K, so in a crystal that hydrogen reduces easily the true formation energy is higher. With the Fermi level less than 1.13 eV above the valence-band top its energy is below zero, so it would form until it had pushed the Fermi level back.", "The remaining notes are on the crystal's structure and ground state.", "Without spin–orbit coupling, a wide gap in r²SCAN of an oxide of Bi is typically within about 10% of the measured edge of absorption."]}, "run_times": {"this_property": ["Our DFT code, r²SCAN single point (18 atoms, 36 k-points): 14 s on 4 vCPUs (Intel Xeon Platinum 8259CL).", "Our DFT code, HSE06 single point with band energies (18 atoms, 25 k-points, bands at 5 k-points): 57 s on 16 vCPUs (AMD EPYC).", "Our DFT code, r²SCAN single point with band energies (18 atoms, 80 k-points, bands at 4 k-points): 14 s on 4 vCPUs (AMD EPYC).", "Our DFT code, r²SCAN DFPT Γ-point phonons, permittivity and Born charges with their ground state (18 atoms, 36 k-points, further k-points of its own for the field's response): 30 s on 16 vCPUs (AMD EPYC).", "Our DFT code, r²SCAN DFPT Γ-point phonons with their ground state (18 atoms, 144 k-points): 60 s on 16 vCPUs (AMD EPYC).", "pydefect, finite-size charge corrections, 19 runs: 2 to 6 s each on 4 vCPUs, summing to 61 s.", "Its runs, timed or not, include those on the perfect crystal, and any on an element, but not those behind its hull of competing phases."]}}